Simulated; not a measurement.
{"formula": "Zn2SeS", "space_group": "R3m", "property": "relaxed structure and formation energy", "method": {"name": "r²SCAN", "program": "dft", "known_error": "On compounds other than oxides and halides in our tests, it missed measured formation enthalpies by 0.06 eV per atom and volumes by 1.6% on average. Its competing phases and elements may have used one too. Put on one zero, their energies agreed within 0.13 meV per atom in nine of ten, but about one magnetic run in fifty ended in another state."}, "notes": ["A learned potential took the relaxation's first steps, and DFT finished it. No distortion of lower symmetry was looked for, except any that an order of spins or orbitals brings, so the crystal may be unstable against one.", "The hull is built from a list of measured and predicted phases of these elements, in the same method. Most of those were relaxed by a learned potential and then loosely by DFT, which in a few left the potential's cell as it was.", "A label such as Zn1 counts that element's sites, in the structure's order.", "The formation energy is relative to hcp Zn, trigonal Se and orthorhombic S₈.", "The relaxed crystal is itself among the listed phases, one from the Materials Project.", "The gap in r²SCAN is typically 20 to 30% too narrow, by our tests."], "caution": "Some of these results are doubtful; see the notes after them.", "values": {"formation_energy_eV_per_atom": -0.903, "energy_above_hull_meV_per_atom": 13, "cohesive_energy_eV_per_atom": 3.01, "band_gap_eV": 2.03, "gap_is_direct": true, "least_direct_gap_eV": 2.03, "density_g_per_cm3": 4.75, "volume_Å3_per_atom": 21.13, "magnetic_order": "none", "dimensions_of_bonding": 3, "is_polar": true, "nearest_neighbours_Å": {"Zn–S": 2.33, "Zn–Se": 2.42}, "neighbours": {"Zn1": "1 S at 2.33 Å and 3 Se at 2.42 Å [ZnSSe₃ tetrahedron]", "Zn2": "3 S at 2.37 Å and 1 Se at 2.45 Å [ZnS₃Se tetrahedron]", "Se": "4 Zn (3 at 2.42 and 1 at 2.45 Å)", "S": "4 Zn (1 at 2.33 and 3 at 2.37 Å)"}, "shortest_distances_of_other_pairs_Å": {"Zn–Zn": 3.8}, "lowest_mixture_of_other_formulas": [{"formula": "ZnS", "space_group": "F-43m", "share_of_atoms": 0.5, "formation_energy_eV_per_atom": -0.982, "structure_is_from": "the Materials Project"}, {"formula": "ZnSe", "space_group": "F-43m", "share_of_atoms": 0.5, "formation_energy_eV_per_atom": -0.851, "structure_is_from": "the Materials Project"}], "energy_above_that_mixture_meV_per_atom": 13}, "structure": {"cell": {"a": 3.908, "c": 19.163}, "sites": [["Zn", "3a", 0, 0, 0], ["Zn", "3a", 0, 0, 0.4926], ["Se", "3a", 0, 0, 0.6207], ["S", "3a", 0, 0, 0.1216]], "relaxed_in": "r²SCAN", "before_relaxation": {"source": "a calculated one from the Materials Project", "space_group": "R3m", "cell": {"a": 3.907, "c": 19.151}, "sites": [["Zn", "3a", 0, 0, 0], ["Zn", "3a", 0, 0, 0.4926], ["Se", "3a", 0, 0, 0.6208], ["S", "3a", 0, 0, 0.1216]]}}, "notes_on_the_results": {"notes": ["Through its 3 Se and 1 S, Zn1 shares corners with 12 Zn (Zn–S/Se–Zn 108 to 111°). Through its 1 Se and 3 S, Zn2 shares corners with 12 Zn (Zn–S/Se–Zn 108 to 111°).", "Another structure of this formula, one from the Materials Project in space group P-4m2, lies 3 meV per atom below the crystal, which counts as a tie, and has nearly the same volume.", "No moments survive from a start with parallel spins.", "The band gap is direct, at Γ."]}, "run_times": {"relaxation_and_ground_state": ["The learned potential PET-MAD, first guess at the structure, which DFT may not use (4 atoms): 12 s on 4 vCPUs (AMD EPYC).", "r²SCAN single point, 2 runs (4 atoms): 6 s (500 k-points) and 7 s (108 k-points, spin-polarised) on 4 vCPUs (AMD EPYC).", "r²SCAN relaxation (4 atoms, 108 k-points, 4 steps): 6 s on 4 vCPUs (AMD EPYC).", "r²SCAN single point with band energies, 2 runs (4 atoms, 108 k-points): 5 s (bands at 3 k-points) and 7 s (bands at 88 k-points) on 4 vCPUs (AMD EPYC).", "Together these used 2.9 vCPU-minutes."]}}